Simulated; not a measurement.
{"formula": "LaCoSi", "space_group": "P2_1/c", "property": "relaxed structure and formation energy", "method": {"name": "r²SCAN", "program": "dft", "known_error": "On alloys and other crystals with few anions or none in our tests, it missed measured formation enthalpies by 0.05 eV per atom and volumes by 1.5% on average. Its competing phases and elements may have used any of our builds. Put on one zero, their energies agreed within 0.13 meV per atom in nine of ten, but about one magnetic run in fifty ended in another state."}, "notes": ["A learned potential took the relaxation's first steps, and DFT finished it. No distortion of lower symmetry was looked for, except any that an order of spins or orbitals brings, so the crystal may be unstable against one.", "The hull is built from a list of measured and predicted phases of these elements, in the same method. Most of those were relaxed by a learned potential and then loosely by DFT, which in a few left the potential's cell as it was.", "In our tests the cohesive energies of 22 transition metals missed by 0.4 eV per atom on average, and a compound carries its elements' errors in proportion.", "The states at the Fermi level are averaged over about 0.1 eV.", "The formation energy is relative to double hcp La, ferromagnetic fcc Co (lower in r²SCAN than its usual form) and diamond Si.", "r²SCAN puts the magnetic metals Cr, Fe and Co too low in energy beside many of their compounds, so one that has been made can seem unstable, most of all where that element is among its competing phases. In our tests, the formation energies of CoSb, Co₂P, Zr₂Co, HfCo₂, FeGe, FeSi and Cr₃Si lay about 0.1 to 0.2 eV per atom above measured ones, but those of Pt's alloys with Cr or Fe (CrPt₃, FePt, FePt₃ and Fe₃Pt) lay about as far below."], "values": {"formation_energy_eV_per_atom": -0.604, "energy_above_hull_meV_per_atom": 38, "cohesive_energy_eV_per_atom": 5.05, "band_gap_eV": 0.0, "states_at_fermi_level_per_eV_per_atom": 0.43, "unenhanced_sommerfeld_coefficient_mJ_per_K2_per_mol_of_atoms": 1.01, "density_g_per_cm3": 6.38, "volume_Å3_per_atom": 19.6, "magnetic_order": "none", "dimensions_of_bonding": 3, "is_polar": false, "nearest_neighbours_Å": {"Co–Si": 2.24, "La–Co": 2.69}, "neighbours": {"La": "5 Co (2 at 2.69 to 2.78 and 3 at 3.24 to 3.57 Å, the nearest two 144° apart), 7 Si at 3.25 to 3.40 Å and 4 La (1 at 3.48, 1 at 3.74 and 2 at 3.83 Å)", "Co": "3 Si (1 at 2.24, 1 at 2.26 and 1 at 2.29 Å), 1 Co at 2.58 Å and 4 La (2 at 2.69 to 2.78 and 2 at 3.24 to 3.35 Å)", "Si": "3 Co (1 at 2.24, 1 at 2.26 and 1 at 2.29 Å) and 7 La at 3.25 to 3.40 Å"}, "shortest_distances_of_other_pairs_Å": {"Si–Si": 3.54}, "lowest_mixture_of_other_formulas": [{"formula": "La4Si3", "space_group": "I-43d", "share_of_atoms": 0.467, "formation_energy_eV_per_atom": -0.762, "structure_is_by_analogy": true}, {"formula": "LaCo2Si2", "space_group": "I4/mmm", "share_of_atoms": 0.333, "formation_energy_eV_per_atom": -0.653, "structure_is_from": "the Materials Project"}, {"formula": "Co", "share_of_atoms": 0.2}], "energy_above_that_mixture_meV_per_atom": -31}, "structure": {"cell": {"a": 5.888, "b": 6.289, "c": 7.648, "beta": 123.84}, "sites": [["La", "4e", 0.1944, 0.1356, 0.4047], ["Co", "4e", 0.3743, 0.6161, 0.3329], ["Si", "4e", 0.3092, 0.6392, 0.597]], "relaxed_in": "r²SCAN", "before_relaxation": {"source": "a calculated one from the Alexandria database", "space_group": "P2_1/c", "cell": {"a": 5.903, "b": 6.264, "c": 7.618, "beta": 123.31}, "sites": [["La", "4e", 0.201, 0.1385, 0.4076], ["Co", "4e", 0.3723, 0.6122, 0.3286], ["Si", "4e", 0.2942, 0.6366, 0.59]]}}, "notes_on_the_results": {"notes": ["The crystal lies 38 meV per atom above another structure of this formula, one from the Materials Project in space group P4/nmm. That structure has a formation energy of −0.642 eV per atom and 20.3 Å³ per atom, and is listed with 6 atoms in its primitive cell. On its own mesh of k-points, that structure's gap is zero in r²SCAN. The Materials Project or the COD lists a sample in that space group.", "No lower state came from starting with parallel or opposed spins."]}, "run_times": {"relaxation_and_ground_state": ["The learned potential PET-OMat, first guess at the structure, which DFT may not use (12 atoms): 6 s on 4 vCPUs (AMD EPYC).", "r²SCAN single point, 2 runs (12 atoms): 28 s (40 k-points, spin-polarised) and 41 s (200 k-points, light settings) on 4 vCPUs (Intel Xeon).", "r²SCAN single point, 9 runs: from 21 s (12 atoms, 200 k-points, spin-polarised, light settings) to 46 s (24 atoms, 100 k-points, spin-polarised, light settings) on 16 vCPUs (Intel Xeon), summing to 4.7 min.", "r²SCAN relaxation (12 atoms, 160 k-points, 6 steps): 20 s on 16 vCPUs (Intel Xeon).", "r²SCAN single point with band energies (12 atoms, 200 k-points, bands at 288 k-points): 23 s on 16 vCPUs (Intel Xeon).", "Together these used 91 vCPU-minutes."]}}